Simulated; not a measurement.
{"formula": "InTaF6", "space_group": "Fm-3m", "property": "band gap", "method": {"name": "HSE06, without phonons or spin–orbit coupling, but for the values that name the coupling", "program": "dft", "known_error": "We have no test on such crystals, and in our tests on other compounds of early transition metals HSE06 was usually wider than the measured gap, mostly an edge of absorption, by 0.4 to 1.0 eV."}, "notes": ["The change that spin–orbit coupling makes to the gap is from HSE06 made self-consistent with it."], "structure": {"cell": {"a": 9.369}, "sites": [["In", "4a", 0, 0, 0], ["Ta", "4b", 0.5, 0.5, 0.5], ["F", "24e", 0.2964, 0, 0]], "relaxed_in": "r²SCAN", "starting_structure": "a calculated one, made by putting other elements into a structure from the Materials Project or the Crystallography Open Database and relaxing it with the learned potential PET-OMat"}, "values": {"band_gap_eV": 4.89, "gap_type": "direct", "valence_top_at": "L", "conduction_bottom_at": "L", "least_direct_gap_eV": 4.89, "band_gap_with_spin_orbit_eV": 4.78, "least_direct_gap_with_spin_orbit_eV": 4.78}, "ground_state": {"method": "r²SCAN", "program": "dft", "energy_above_hull_meV_per_atom": 27, "band_gap_eV": 4.1, "band_gap_with_spin_orbit_eV": 3.97, "magnetic_order": "none"}, "notes_on_the_results": {"notes": ["The remaining notes are on the crystal's structure and ground state.", "The crystal lies 27 meV per atom above another structure of this formula, one built by analogy with a form of InTaCl₆, in space group P1."]}, "run_times": {"this_property": ["HSE06 single point with band energies, 2 runs (8 atoms): 9 s (16 k-points, bands at 1 k-point) and 11 s (3×3×3 k-mesh, bands at 3 k-points) on 16 vCPUs (AMD EPYC).", "HSE06+SOC single point with band energies (8 atoms, 16 k-points, bands at 1 k-point): 35 s on 16 vCPUs (AMD EPYC).", "Together these used 15 vCPU-minutes."]}}